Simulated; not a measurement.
{"material": "amorphous SiO₂/largely crystalline HfO₂ with an oxide layer of 75% Zr and 25% La", "family": "dipole layers between amorphous silica and largely crystalline hafnia", "design": {"dopant": "La", "codopant": "Zr", "share": 75}, "added_cations_1e14_per_cm2": {"La": 1.81, "Zr": 5.44}, "method": "Learned potentials made this structure. NEP89 quenched the two films, and PET-MAD relaxed them, and then, with every mass set to 25 u, melted the middle of the stack at 5000 K, held it at 3200 K for 4.5 ps, cooled it to 1400 K in 9 ps and then to 100 K, and relaxed it. r²SCAN at 500 eV (PAW, Γ point, dipole correction) then relaxed it for up to 12 steps, towards 0.12 eV/Å. Atoms tagged 0 stayed where the potentials put them, and those tagged 2 moved as one body. The undoped stacks' and crystalline oxides' values were calculated beforehand in the DFT code, with the same PAW files. A threshold shift is the vacuum step of a blank, which is the same stack with a layer of HfO₂, less this stack's.", "check_against_measurements": "This method missed its check: for six elements, differences between mean shifts were 0.32 V off, where 0.25 was allowed and predicting no change gives 0.44. That supports a large change's direction, and not its size. The other quantities are unchecked. No measured shift was compared for Zr.", "limits": "There is no silicon channel, gate metal or fixed charge, and the layer was put at the interface by hand. The potentials have no explicit long-range electrostatics. PET-MAD's energies favour large dipoles more than r²SCAN's do, so it probably exaggerates differences between layers. The slab's free faces can set its gap. The melt's height is fixed by an assumed volume for each oxide, which the added thickness mostly repeats.", "note": "This is one small glass. Its step scatters from glass to glass by 0.6 to 1.2 V, depending on the layer, so only the mean of many is a prediction. A state's shares are as the DFT code divides it among the atoms, and another division would give other shares.", "zero_of_the_shifts": "The blank only adds HfO₂ to HfO₂, which should shift nothing, yet its vacuum step lies 0.26 ± 0.05 V from that of the stack with no layer, for an unknown cause. So the zero of these shifts is unsure by about that much, and those from the blank were mostly more negative than the measured ones. This layer's mean shift is negative from the blank and positive from the stack with no layer, so the calculation doesn't show which way it moves a threshold.", "threshold_shift_of_all_cells_V": {"mean": -0.254, "standard_error": 0.067, "cells": 128, "mean_from_the_stack_with_no_layer": 0.01}, "r2SCAN": {"vacuum_step_hafnia_less_silica_eV": -0.345, "slab_gap_eV": 4.096, "highest_filled_state_shares": {"O": 0.96, "Si": 0.0, "Hf": 0.04, "Zr": 0.0, "La": 0.0}, "lowest_empty_state_shares": {"O": 0.36, "Si": 0.03, "Hf": 0.07, "Zr": 0.5, "La": 0.04}, "threshold_shift_V": -1.263, "largest_force_left_eV_per_angstrom": 0.05, "dopants": {"La": {"effective_coordination_number": 4.16, "oxygen_bond_angstrom": 2.369, "share_of_its_oxygens_on_Si": 0.11, "share_of_its_oxygens_on_Hf": 0.56}, "Zr": {"effective_coordination_number": 4.79, "oxygen_bond_angstrom": 2.044, "share_of_its_oxygens_on_Si": 0.36, "share_of_its_oxygens_on_Hf": 0.44}}, "Si_O_Si_bridges": 43, "oxygens_on_one_Si": 10, "O_O_bonds": 0}, "structure_from_the_learned_potentials": {"cell_angstrom": [10.5, 10.5, 29.0], "elements": "O O O Si O Si O Si O O O Si Si O Si O Si O O Si O O O Si Si O O O Si Si O Si O Si O Si O Si O Si O O Si O Si O O O O Si O O O O O O O O O O Si O Si O Si O O O O O Si O Hf Hf O Hf O O O O O O Hf O Hf Hf O Hf O Hf O O O O O Hf Hf Hf O O Hf O Hf O O O O Hf Hf O O O Hf O O O Hf O O Hf O O O Hf O O O O O O Hf O Hf O O O Hf O O Hf O O Hf O Zr Zr O Zr O Zr O O O O O Zr La O O O La O O O O O Zr", "tags": "11101001101000111110100100000011100101010110010010110101001111001000111022211212212212111122111211121212112121212212112221222121211121221212122111111111111111111111111", "positions_angstrom": [[2.589, 5.616, 9.738], [3.092, 2.246, 11.795], [4.385, 0.901, 9.722], [3.048, 6.274, 8.34], [5.712, 5.853, 9.693], [3.704, 4.766, 5.874], [3.866, 1.414, 7.385], [3.776, 2.319, 10.282], [0.854, 9.338, 12.197], [5.513, 8.206, 5.26], [6.696, 4.85, 11.914], [8.765, 9.824, 6.192], [5.03, 0.634, 8.202], [2.208, 0.648, 5.436], [9.384, 0.125, 16.161], [9.853, 9.63, 14.995], [5.658, 7.32, 8.933], [10.071, 9.444, 9.815], [8.427, 1.509, 9.729], [8.962, 6.721, 6.384], [6.264, 7.419, 12.643], [8.94, 5.704, 7.663], [10.147, 10.12, 5.348], [2.64, 5.811, 11.314], [7.987, 1.631, 8.179], [7.657, 6.452, 5.413], [0.04, 3.918, 8.82], [5.44, 9.821, 7.31], [5.764, 9.775, 5.703], [8.961, 4.293, 8.46], [3.638, 9.352, 11.902], [9.87, 9.427, 11.448], [2.53, 2.896, 9.392], [3.611, 1.467, 5.784], [2.461, 5.691, 5.271], [5.373, 4.926, 10.937], [8.666, 0.412, 7.382], [8.031, 1.145, 11.267], [1.766, 6.825, 7.518], [0.82, 10.118, 9.002], [6.324, 6.992, 7.457], [8.24, 4.363, 9.912], [1.689, 2.975, 12.178], [6.371, 1.542, 8.252], [6.106, 6.777, 5.852], [9.269, 0.338, 11.916], [8.414, 3.063, 7.53], [5.112, 5.533, 5.448], [4.503, 4.256, 16.15], [1.471, 6.856, 5.909], [6.047, 8.464, 9.969], [2.068, 9.512, 9.867], [4.819, 0.511, 5.108], [1.74, 4.68, 12.082], [8.879, 8.308, 6.788], [4.952, 3.441, 10.426], [3.632, 4.993, 7.495], [3.628, 3.132, 5.462], [2.125, 7.281, 11.627], [0.618, 1.226, 8.942], [2.223, 8.906, 11.374], [4.261, 9.701, 17.792], [1.202, 9.896, 5.854], [1.726, 8.403, 5.375], [8.114, 4.09, 11.506], [1.096, 9.805, 7.459], [4.09, 7.516, 8.538], [7.354, 10.024, 5.376], [6.68, 0.346, 11.515], [0.553, 2.644, 11.082], [0.908, 2.705, 9.484], [10.402, 6.494, 5.642], [4.125, 9.463, 23.458], [9.382, 9.458, 23.47], [5.272, 0.71, 23.892], [2.911, 9.444, 19.701], [1.908, 4.214, 20.272], [0.346, 2.458, 22.074], [1.705, 7.688, 20.259], [5.598, 5.962, 22.073], [5.268, 4.213, 23.887], [2.008, 5.246, 14.93], [4.121, 5.96, 23.458], [8.128, 2.458, 21.887], [0.37, 0.774, 18.552], [1.463, 0.71, 22.356], [7.376, 4.277, 20.066], [0.624, 8.142, 14.855], [3.273, 0.794, 15.417], [0.62, 7.331, 18.522], [0.349, 9.46, 22.075], [8.123, 5.962, 21.887], [4.34, 2.235, 17.878], [9.544, 2.645, 18.445], [1.374, 9.387, 18.302], [1.458, 7.709, 22.352], [5.556, 7.852, 18.212], [8.128, 2.349, 19.825], [4.17, 7.843, 19.718], [2.832, 0.715, 23.831], [8.206, 6.199, 19.741], [0.025, 7.705, 23.885], [3.301, 5.814, 19.738], [5.268, 7.711, 23.889], [4.382, 3.974, 19.696], [4.144, 0.654, 20.004], [8.086, 0.711, 23.849], [5.499, 0.682, 18.579], [4.123, 2.46, 23.46], [6.913, 2.254, 18.145], [2.871, 5.957, 21.869], [8.084, 1.058, 15.842], [1.459, 4.208, 22.353], [2.877, 9.471, 21.87], [7.431, 6.875, 17.915], [5.603, 9.463, 22.079], [2.978, 2.5, 19.743], [6.76, 9.561, 18.287], [2.828, 4.212, 23.826], [9.38, 2.456, 23.47], [0.343, 5.957, 22.07], [6.927, 7.762, 20.24], [8.083, 7.711, 23.843], [6.713, 4.211, 22.369], [0.025, 4.207, 23.888], [4.999, 7.698, 16.277], [2.876, 2.458, 21.869], [1.742, 2.237, 18.182], [2.829, 7.712, 23.821], [1.634, 0.696, 20.228], [8.244, 9.481, 19.673], [10.439, 7.316, 16.507], [9.377, 5.956, 23.469], [6.866, 0.734, 20.236], [8.082, 4.21, 23.843], [8.132, 9.468, 21.888], [5.503, 3.985, 17.866], [0.029, 0.707, 23.89], [9.492, 7.898, 19.758], [6.718, 0.712, 22.373], [2.161, 6.142, 18.171], [5.602, 2.46, 22.079], [6.713, 7.711, 22.37], [9.703, 5.723, 18.462], [8.658, 2.786, 16.683], [8.644, 6.034, 16.561], [9.412, 0.648, 19.997], [4.092, 9.542, 15.496], [9.314, 9.986, 17.683], [0.37, 4.805, 14.033], [2.606, 8.251, 14.91], [5.324, 9.587, 14.018], [9.137, 4.924, 12.435], [0.018, 1.307, 16.43], [10.331, 6.761, 13.738], [8.08, 6.756, 12.939], [2.533, 2.698, 16.059], [9.701, 4.287, 15.614], [8.913, 8.228, 11.892], [7.819, 6.649, 14.873], [4.195, 6.133, 14.918], [7.377, 4.382, 16.858], [5.024, 5.88, 18.41], [8.007, 2.588, 12.004], [4.157, 5.531, 11.882], [1.164, 2.851, 13.679], [5.627, 9.208, 12.003]]}, "structure_after_r2SCAN": {"cell_angstrom": [10.5, 10.5, 29.0], "elements": "O O O Si O Si O Si O O O Si Si O Si O Si O O Si O O O Si Si O O O Si Si O Si O Si O Si O Si O Si O O Si O Si O O O O Si O O O O O O O O O O Si O Si O Si O O O O O Si O Hf Hf O Hf O O O O O O Hf O Hf Hf O Hf O Hf O O O O O Hf Hf Hf O O Hf O Hf O O O O Hf Hf O O O Hf O O O Hf O O Hf O O O Hf O O O O O O Hf O Hf O O O Hf O O Hf O O Hf O Zr Zr O Zr O Zr O O O O O Zr La O O O La O O O O O Zr", "tags": "11101001101000111110100100000011100101010110010010110101001111001000111022211212212212111122111211121212112121212212112221222121211121221212122111111111111111111111111", "positions_angstrom": [[2.588, 5.63, 9.719], [3.12, 2.307, 11.785], [4.402, 0.928, 9.725], [3.048, 6.274, 8.34], [5.747, 5.876, 9.672], [3.704, 4.766, 5.874], [3.866, 1.414, 7.385], [3.804, 2.358, 10.276], [0.946, 9.407, 12.186], [5.513, 8.206, 5.26], [6.714, 4.897, 11.914], [8.765, 9.824, 6.192], [5.03, 0.634, 8.202], [2.208, 0.648, 5.436], [9.709, 0.592, 15.983], [10.17, 10.085, 14.819], [5.666, 7.339, 8.923], [10.143, 9.506, 9.818], [8.504, 1.599, 9.702], [8.962, 6.721, 6.384], [6.279, 7.506, 12.679], [8.94, 5.704, 7.663], [10.147, 10.12, 5.348], [2.702, 5.877, 11.277], [7.987, 1.631, 8.179], [7.657, 6.452, 5.413], [0.04, 3.918, 8.82], [5.44, 9.821, 7.31], [5.764, 9.775, 5.703], [8.961, 4.293, 8.46], [3.737, 9.401, 11.869], [9.947, 9.567, 11.44], [2.564, 2.937, 9.377], [3.611, 1.467, 5.784], [2.461, 5.691, 5.271], [5.419, 4.951, 10.918], [8.666, 0.412, 7.382], [8.158, 1.276, 11.258], [1.766, 6.825, 7.518], [0.879, 10.171, 8.992], [6.324, 6.992, 7.457], [8.258, 4.436, 9.912], [1.724, 3.052, 12.175], [6.371, 1.542, 8.252], [6.106, 6.777, 5.852], [9.438, 0.515, 11.886], [8.414, 3.063, 7.53], [5.112, 5.533, 5.448], [4.859, 4.82, 15.947], [1.471, 6.856, 5.909], [6.081, 8.506, 9.918], [2.142, 9.584, 9.844], [4.819, 0.511, 5.108], [1.763, 4.751, 11.963], [8.879, 8.308, 6.788], [4.991, 3.471, 10.406], [3.632, 4.993, 7.495], [3.628, 3.132, 5.462], [2.204, 7.354, 11.582], [0.682, 1.269, 8.911], [2.322, 8.975, 11.34], [4.582, 10.259, 17.61], [1.202, 9.896, 5.854], [1.726, 8.403, 5.375], [8.168, 4.219, 11.518], [1.096, 9.805, 7.459], [4.09, 7.516, 8.538], [7.354, 10.024, 5.376], [6.825, 0.44, 11.438], [0.597, 2.676, 11.083], [0.943, 2.742, 9.486], [10.402, 6.494, 5.642], [4.514, 10.044, 23.262], [9.77, 10.039, 23.275], [5.66, 1.291, 23.696], [3.277, 10.007, 19.506], [2.271, 4.787, 20.069], [0.734, 3.039, 21.878], [2.075, 8.266, 20.057], [5.986, 6.543, 21.878], [5.656, 4.794, 23.692], [2.33, 5.612, 14.609], [4.51, 6.541, 23.262], [8.516, 3.039, 21.692], [0.719, 1.312, 18.361], [1.851, 1.291, 22.16], [7.739, 4.84, 19.874], [0.85, 8.553, 14.576], [3.592, 1.292, 15.206], [0.979, 7.913, 18.326], [0.737, 10.041, 21.879], [8.511, 6.543, 21.691], [4.688, 2.79, 17.678], [9.879, 3.192, 18.237], [1.742, 9.948, 18.095], [1.846, 8.29, 22.156], [5.916, 8.388, 18.019], [8.488, 2.911, 19.634], [4.544, 8.411, 19.525], [3.22, 1.296, 23.635], [8.572, 6.768, 19.568], [0.413, 8.286, 23.69], [3.668, 6.382, 19.544], [5.656, 8.292, 23.693], [4.733, 4.525, 19.49], [4.508, 1.22, 19.819], [8.474, 1.292, 23.653], [5.846, 1.235, 18.392], [4.511, 3.041, 23.264], [7.268, 2.784, 17.948], [3.259, 6.538, 21.673], [8.397, 1.497, 15.644], [1.847, 4.789, 22.157], [3.265, 10.052, 21.675], [7.803, 7.411, 17.732], [5.991, 10.044, 21.883], [3.324, 3.067, 19.545], [7.097, 10.112, 18.098], [3.216, 4.792, 23.631], [9.768, 3.037, 23.274], [0.731, 6.538, 21.874], [7.301, 8.333, 20.047], [8.471, 8.292, 23.648], [7.102, 4.792, 22.174], [0.413, 4.788, 23.692], [5.259, 8.205, 16.13], [3.264, 3.039, 21.674], [2.076, 2.786, 17.984], [3.217, 8.293, 23.625], [1.995, 1.261, 20.023], [8.598, 10.035, 19.481], [10.774, 7.826, 16.311], [9.765, 6.537, 23.273], [7.225, 1.304, 20.038], [8.47, 4.79, 23.648], [8.52, 10.049, 21.692], [5.853, 4.543, 17.663], [0.417, 1.288, 23.695], [9.859, 8.462, 19.568], [7.106, 1.292, 22.177], [2.523, 6.726, 17.981], [5.99, 3.041, 21.884], [7.101, 8.292, 22.174], [10.073, 6.268, 18.306], [8.942, 3.236, 16.502], [9.038, 6.507, 16.447], [9.766, 1.206, 19.799], [4.278, 10.002, 15.39], [9.658, 10.467, 17.512], [0.62, 5.148, 13.895], [2.812, 8.705, 14.761], [5.495, 9.882, 13.865], [9.182, 5.111, 12.403], [0.323, 1.784, 16.257], [10.461, 7.05, 13.625], [8.179, 6.944, 12.931], [2.894, 3.223, 15.885], [10.03, 4.741, 15.524], [8.885, 8.463, 11.874], [8.002, 7.073, 14.821], [4.545, 6.664, 14.666], [7.722, 4.897, 16.698], [5.407, 6.425, 18.25], [8.111, 2.71, 12.005], [4.209, 5.597, 11.835], [1.259, 3.07, 13.691], [5.746, 9.332, 11.953]]}, "run_times": ["melt and quench of 2 cells with the learned potential PET-MAD, 64 runs (167 atoms): 2,457 to 5,868 s each on 4 vCPUs (AMD EPYC, Intel Xeon).", "r²SCAN relaxation, 128 runs (167 atoms): 83 to 925 s each on 16 vCPUs (AMD EPYC, Intel Xeon).", "HSE06 single point, 4 runs (167 atoms): 431 to 597 s each on 16 vCPUs (AMD EPYC)."]}